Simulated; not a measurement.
{"formula": "La6WO12", "space_group": "R-3", "property": "large polarons", "method": {"name": "r²SCAN, by Fröhlich's model and Feynman's solution of it, from the band masses, the Born charges and the vibrations at Γ", "program": "dft", "known_error": "In our tests on six simple semiconductors and halides, the electrons' coupling lay within 20% of the value that follows from measurements in five (listed by Devreese, arXiv:cond-mat/0004497) and was half of it in CuCl (whose measured phonon we took from memory), and holes, edges of d or f bands and compounds of Pb, Bi or Po weren't tested."}, "notes": ["Spin–orbit coupling is left out. Where an edge is made of the levels of W, other than s levels, it can change that carrier's mass severalfold, and the other values change with the mass.", "Masses are in electron masses, at the polar phonons' energy from each band edge, and α is the Fröhlich coupling. The model leaves out short-range forces, which can trap a carrier whatever its α.", "Here k is in the reciprocal vectors of the cell that is given.", "The remaining notes are on the crystal's structure and ground state.", "In a wide-gap oxide of Ti, V, Nb, Ta, Mo or W, the gap in r²SCAN is typically 0 to 15% below the measured edge of absorption, by our tests."], "values": {"electron_frohlich_coupling": 9.38, "electron_polaron_binding_meV": null, "electron_polaron_mass_m_e": null, "hole_frohlich_coupling": null, "hole_polaron_binding_meV": null, "hole_polaron_mass_m_e": null, "mean_longitudinal_polar_phonon_meV": 65}, "structure": {"cell": {"a": 10.306, "c": 9.936}, "sites": [["La", "18f", 0.0477, 0.2561, 0.6487], ["W", "3a", 0, 0, 0], ["O", "18f", 0.0372, 0.2276, 0.4045], ["O", "18f", 0.0399, 0.175, 0.8937]], "relaxed_in": "r²SCAN", "starting_structure": "a calculated one from the Alexandria database"}, "ground_state": {"method": "r²SCAN", "program": "dft", "energy_above_hull_meV_per_atom": 0, "magnetic_order": "none"}, "notes_on_the_results": {"notes": ["ε∞ is 4.38 and ε₀ is 26.1, and 1/ε∞ − 1/ε₀, as a mean over directions, is 0.190. The longitudinal polar modes that screen most lie between 57 and 79 meV.", "Electrons, at a point near k = (0, 1, 0.2): the conductivity mass is 13, and α uses ⟨√m⟩² = 11. Summed over the polar modes, α is 9.38, and with a mean phonon of 65 meV the length √(ħ/2mω) is 2.3 Å. The polaron is bound by 798 meV, and its mass is 1000. The polaron's binding and mass count as no value, since so strongly coupled a carrier may well trap itself and hop, which a large polaron's model doesn't describe. Many carriers would lie further from the edge than the band was followed, so the conductivity mass and the polaron's mass are rough.", "Holes, at a point near k = (0.5, −0.42, 0.07): the conductivity mass is 5.7, and α uses ⟨√m⟩² = 6.6. Summed over the polar modes, α is 7.17, and with a mean phonon of 65 meV the length √(ħ/2mω) is 3.0 Å. The polaron is bound by 546 meV, and its mass is 160. With the band's anisotropy, the coupling adds to the polaron's mass, to first order, as α = 9.32 would in a round band. By direction and band, the masses run from about 1.8 to 29 or more, so one mass stands for them only roughly. The polaron's binding and mass are unsure, since so strongly coupled a carrier may well trap itself and hop, which a large polaron's model doesn't describe. None of these numbers for the holes counts as a value, since in some directions their band turns back short of the energy at which its mass is fitted, so that the fitted masses jump from one direction to the next.", "Each band within 0.12 eV of an edge is calculated out to 0.4 Å⁻¹ from it, and interpolated smoothly between the calculated directions. The conductivity mass is from the carriers' mean squared speed in those bands, by Boltzmann's weights. Their kT is set to two fifths of the phonons' energy, so that a parabolic band's current would be carried at that energy.", "For the coupling and the range of masses, a band is taken as a parabola in each direction, which understates α and the polaron's mass where it flattens further out. Where it doesn't reach the phonons' energy, the parabola is fitted where it comes nearest to that, and is rough. In the coupling, a split-off band counts by its Boltzmann factor at 300 K, or is left out if it's over 0.04 eV away and flat in some direction. A polaron's mass is the conductivity mass times the factor that Feynman's whole solution gives for the ellipsoid that best fits its band."]}, "run_times": {"this_property": ["r²SCAN DFPT Γ-point phonons, permittivity and Born charges with their ground state (19 atoms, 54 k-points): 4.4 min on 16 vCPUs (AMD EPYC).", "r²SCAN single point with band energies, 2 runs (19 atoms, 54 k-points): 16 s (bands at 133 k-points) and 34 s (bands at 393 k-points) on 16 vCPUs.", "r²SCAN single point with band energies (19 atoms, 54 k-points, bands at 1 k-point): 21 s on 4 vCPUs (Intel Xeon).", "Together these used 85 vCPU-minutes."]}}